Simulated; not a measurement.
{"formula": "C13H20Cl2N2Ru", "space_group": "Cc", "property": "relaxed structure and formation energy", "method": {"name": "r²SCAN+rVV10", "program": "dft", "known_error": "On molecular and organic crystals with hydrogen in our tests, none with a Hubbard U, it put 14 formation energies 0.1 eV per atom below their measured enthalpies, and made volumes 5% too small, on average. Its competing phases and elements may have used any of our builds. Put on one zero, their energies agreed within 0.13 meV per atom in nine of ten, but about one magnetic run in fifty ended in another state."}, "notes": ["The hull is built from a list of measured and predicted phases of these elements, in the same method. Most of those were relaxed by a learned potential and then loosely by DFT, which in a few left the potential's cell as it was.", "In our tests the cohesive energies of 22 transition metals missed by 0.4 eV per atom on average, and a compound carries its elements' errors in proportion.", "The formation energy leaves out zero-point energy, which matters with so much hydrogen, and in our tests those of compounds rich in N–H bonds lay 0.06 to 0.19 eV per atom below their measured enthalpies.", "The cohesive energy is relative to free atoms, and not to free molecules.", "An organic compound can lie far above the hull and still keep, since its bonds change only over high barriers.", "The groups are judged by their atoms' distances, and leave out bonds to metals.", "A label such as N1 counts that element's sites, in the structure's order.", "The formation energy is relative to N₂ molecules, H₂ molecules, hcp Ru, graphite and Cl₂ molecules.", "Our list of phases has no other structure of this formula, so none was compared.", "In a crystal of molecules, the gap in r²SCAN+rVV10 was typically 35 to 45% narrower than by G₀W₀ in our tests."], "values": {"formation_energy_eV_per_atom": -0.137, "energy_above_hull_meV_per_atom": 188, "cohesive_energy_eV_per_atom": 4.5, "band_gap_eV": 2.65, "gap_is_direct": true, "least_direct_gap_eV": 2.65, "density_g_per_cm3": 1.75, "volume_Å3_per_atom": 9.4, "magnetic_order": "none", "covalent_groups_of_non_metals_per_formula_unit": {"C3H4N2": 1, "C10H16": 1}, "dimensions_of_bonding": 0, "is_polar": true, "nearest_neighbours_Å": {"N–H": 1.02, "H–C": 1.08, "N–C": 1.33, "C–C": 1.36, "N–Ru": 2.17, "H–Cl": 2.36, "Ru–Cl": 2.4}, "neighbours": {"N1": "1 H at 1.02 Å and 2 C at 1.35 and 1.37 Å (C–N–C 108°)", "N2": "2 C at 1.33 and 1.38 Å (107° apart) and 1 Ru at 2.17 Å", "H1, H2, H3, H4, H5, H6, H7, H8, H9, H10, H11, H12, H13, H14, H15, H16, H17, H18 and H19": "1 C at 1.08 to 1.10 Å", "H20": "1 N at 1.02 Å, facing 1 Cl at 2.36 Å (N–H···Cl 152°)", "Ru": "1 N at 2.17 Å, 6 C at 2.20 to 2.28 Å and 2 Cl at 2.40 and 2.44 Å", "C1 and C2": "1 H at 1.08 Å, 1 C at 1.36 Å and 1 N at 1.37 to 1.38 Å (C–C–N 106 to 109°)", "C3 and C12": "2 H at 1.09 Å (108° apart) and 2 C at 1.51 to 1.52 Å (C–C–C 106°)", "C4 and C11": "1 H at 1.09 Å, 2 C at 1.41 to 1.51 Å (C–C–C 123 to 124°) and 1 Ru at 2.24 to 2.25 Å", "C5 and C10": "3 C at 1.41 to 1.50 Å and 1 Ru at 2.27 to 2.28 Å", "C6 and C9": "2 H at 1.08 Å (116° apart), 1 C at 1.41 Å and 1 Ru at 2.20 to 2.21 Å (C–C–Ru 74 to 75°)", "C7 and C8": "3 H at 1.09 to 1.10 Å and 1 C at 1.50 Å", "C13": "1 H at 1.08 Å and 2 N at 1.33 and 1.35 Å (N–C–N 110°)", "Cl1": "1 H at 2.36 Å (bonded to another atom) and 1 Ru at 2.44 Å", "Cl2": "1 Ru at 2.40 Å"}, "lowest_mixture_of_other_formulas": [{"formula": "CH4", "space_group": "I-43m", "share_of_atoms": 0.395, "formation_energy_eV_per_atom": -0.258, "structure_is_from": "the Materials Project"}, {"formula": "NH4Cl", "space_group": "P-43m", "share_of_atoms": 0.316, "formation_energy_eV_per_atom": -0.706, "structure_is_from": "the Materials Project"}, {"formula": "C", "share_of_atoms": 0.263}, {"formula": "Ru", "share_of_atoms": 0.026}], "energy_above_that_mixture_meV_per_atom": 188}, "structure": {"cell": {"a": 11.863, "b": 10.876, "c": 11.099, "beta": 93.6}, "sites": [["N", "4a", -0.0032, 0.0866, -0.0082], ["N", "4a", 0.0164, 0.1036, 0.5543], ["H", "4a", 0.0743, 0.1774, 0.1486], ["H", "4a", 0.0988, 0.0621, 0.7269], ["H", "4a", 0.1123, 0.3977, 0.1582], ["H", "4a", 0.118, 0.3335, 0.0119], ["H", "4a", 0.106, 0.4621, 0.4161], ["H", "4a", 0.2048, 0.4707, 0.7545], ["H", "4a", 0.19, 0.2522, 0.431], ["H", "4a", 0.2122, 0.0103, 0.9442], ["H", "4a", 0.2365, 0.1963, 0.583], ["H", "4a", 0.2414, 0.1538, 0.8772], ["H", "4a", 0.2878, 0.3368, 0.7397], ["H", "4a", 0.3273, 0.4759, 0.6715], ["H", "4a", 0.2948, 0.2987, 0.0292], ["H", "4a", 0.3327, 0.0274, 0.86], ["H", "4a", 0.34, 0.2458, 0.1824], ["H", "4a", 0.4286, 0.0365, 0.2005], ["H", "4a", 0.4203, 0.1695, 0.6043], ["H", "4a", 0.4248, 0.1038, 0.4585], ["H", "4a", 0.4398, 0.4357, 0.879], ["H", "4a", 0.4838, 0.3424, 0.4327], ["Ru", "4a", 0.0159, 0.3032, 0.5575], ["C", "4a", 0.0505, 0.0923, 0.1047], ["C", "4a", 0.0619, 0.0265, 0.643], ["C", "4a", 0.0827, 0.4082, 0.0637], ["C", "4a", 0.1169, 0.4696, 0.5137], ["C", "4a", 0.1918, 0.3869, 0.5764], ["C", "4a", 0.1952, 0.2675, 0.5278], ["C", "4a", 0.255, 0.4188, 0.6933], ["C", "4a", 0.2797, 0.0738, 0.9224], ["C", "4a", 0.3367, 0.2292, 0.0859], ["C", "4a", 0.3418, 0.1089, 0.0391], ["C", "4a", 0.4178, 0.0283, 0.1029], ["C", "4a", 0.4541, 0.0933, 0.5531], ["C", "4a", 0.478, 0.4676, 0.9638], ["Cl", "4a", 0.0417, 0.2851, 0.7762], ["Cl", "4a", 0.4894, 0.2107, 0.8413]], "relaxed_in": "r²SCAN+rVV10", "before_relaxation": {"source": "a measured one from the Crystallography Open Database", "space_group": "Cc", "cell": {"a": 12.103, "b": 11.189, "c": 11.221, "beta": 93.42}, "sites": [["N", "4a", 0, 0.0826, 0], ["N", "4a", 0.0157, 0.1025, 0.5648], ["H", "4a", 0.0713, 0.1512, 0.1584], ["H", "4a", 0.0873, 0.0626, 0.7214], ["H", "4a", 0.1071, 0.3995, 0.1437], ["H", "4a", 0.1093, 0.3503, 0.0116], ["H", "4a", 0.1288, 0.4676, 0.4339], ["H", "4a", 0.1874, 0.4442, 0.7525], ["H", "4a", 0.2003, 0.264, 0.4568], ["H", "4a", 0.2122, 0.0435, 0.938], ["H", "4a", 0.2483, 0.212, 0.5818], ["H", "4a", 0.2629, 0.1536, 0.8743], ["H", "4a", 0.2808, 0.349, 0.7386], ["H", "4a", 0.2953, 0.4791, 0.69], ["H", "4a", 0.3013, 0.294, 0.0368], ["H", "4a", 0.3225, 0.0292, 0.8729], ["H", "4a", 0.3513, 0.267, 0.1648], ["H", "4a", 0.3979, 0.036, 0.1824], ["H", "4a", 0.4231, 0.1431, 0.5877], ["H", "4a", 0.4326, 0.0816, 0.463], ["H", "4a", 0.4466, 0.4535, 0.8999], ["H", "4a", 0.4856, 0.356, 0.4555], ["Ru", "4a", 0.0169, 0.2977, 0.5591], ["C", "4a", 0.0486, 0.0845, 0.1139], ["C", "4a", 0.0566, 0.0356, 0.6484], ["C", "4a", 0.0817, 0.4132, 0.0612], ["C", "4a", 0.1146, 0.4648, 0.5189], ["C", "4a", 0.1881, 0.3783, 0.5804], ["C", "4a", 0.1979, 0.268, 0.5418], ["C", "4a", 0.2431, 0.4162, 0.7018], ["C", "4a", 0.2798, 0.0822, 0.9188], ["C", "4a", 0.3399, 0.234, 0.0859], ["C", "4a", 0.3438, 0.1133, 0.0305], ["C", "4a", 0.416, 0.0417, 0.0986], ["C", "4a", 0.4562, 0.0768, 0.547], ["C", "4a", 0.4804, 0.4773, 0.9726], ["Cl", "4a", 0.0316, 0.2809, 0.773], ["Cl", "4a", 0.4971, 0.2165, 0.8432]]}}, "measured": ["Measured at an unlisted temperature: a = 12.103 Å, b = 11.189 Å, c = 11.221 Å and β = 93.42° (ACS Catalysis, 2012; COD 4510839). The relaxed volume is 5.8% smaller. In the measured cell, the relaxed fractional coordinates put every atom but H within 0.22 Å of its measured place, and every H within 0.43 Å. A measured place of H is often rough, above all where it was found with X-rays, which hardly see H and put it too near the atom that it is bonded to."], "notes_on_the_results": {"notes": ["DFT reaches this structure both by itself and after a learned potential has taken the relaxation's first steps. No distortion of lower symmetry was looked for, except any that an order of spins or orbitals brings, so the crystal may be unstable against one.", "Its volume ends 6% smaller than in the measured structure from which it began. The calculation leaves out thermal and zero-point expansion.", "The strongest bonds, judged by their lengths, form separate RuC₁₃N₂H₂₀Cl₂ groups, and the shortest contact between those is H–H at 2.13 Å. Between atoms other than H it is N–Cl at 3.29 Å.", "No moments survive from a start with parallel spins.", "The band gap is direct, at the zone-boundary point k = (0.5, 0.5, 0). Here k is in the reciprocal axes of the conventional cell."]}, "run_times": {"relaxation_and_ground_state": ["The learned potential PET-MAD, first guess at the structure, which DFT may not use (76 atoms): 55 s on 4 vCPUs (AMD EPYC).", "r²SCAN+rVV10 single point, 2 runs (76 atoms, 16 k-points, spin-polarised): 36 to 39 s each on 16 vCPUs (Intel Xeon).", "r²SCAN+rVV10 relaxation, 4 runs (76 atoms): from 38 s (8 k-points, 11 steps) to 1.7 min (16 k-points, 12 steps) on 16 vCPUs (Intel Xeon), summing to 4.3 min.", "r²SCAN+rVV10 single point with band energies, 2 runs (76 atoms, 16 k-points): 62 s (bands at 32 k-points) and 74 s (bands at 60 k-points) on 16 vCPUs (Intel Xeon).", "Together these used 2.2 vCPU-hours."]}}